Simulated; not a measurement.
{"property": "core-level binding energies and their shifts (XPS)", "surface": "hydroxylated α-Al₂O₃(0001), with 15.3 bridging OH per nm²", "species": "APTES ((3-aminopropyl)triethoxysilane), adsorbed whole. No atom of it is within bonding distance of the surface. It accepts 4 hydrogen bonds.", "structure_from": "r²SCAN+rVV10 in our DFT code relaxed it, after a search with a learned potential. It's the lowest structure found in which the adsorbate stays whole, and its reactions, which may lead lower, weren't searched for. In that functional it lies at -1.42 eV from the clean slab and the free adsorbate.", "series": ["Core levels after adsorption of APTES on hydroxylated crystalline oxides, changing the oxide", "Core levels after adsorption of APTES on the metals, nitrides and oxides that meet in selective deposition, changing the surface"], "slab": "The slab was cut from the bulk crystal, with 4 Al–O₃–Al layers, of which the lowest is held. Each outer Al was replaced by three H. Its back is bare and relaxed. Here its cell has 49 Al, 87 O, 44 H, N, 9 C and Si in all, on 1.37 nm², which makes 0.73 of the added species per nm².", "definition": "A binding energy is the energy that takes one electron out of that atom's core shell, with the other electrons relaxed and the nuclei held, as in the main line of an X-ray photoelectron spectrum (XPS). It counts from the clean face's vacuum level, with the substrate's own lines held where they are on the clean face, as spectra are aligned in practice. A measured spectrum counts from the sample's Fermi level, and so lies several eV lower, so it's the distances between the lines here, the substrate's included, that compare with one. A shift is this line less the other, so that a positive one is a higher binding energy. Its initial-state part is the change in the depth of the shell's Kohn–Sham level without a hole, and its final-state part is the rest, which is negative where the hole is better screened. Satellites, multiplets and vibrations are left out.", "method": "Plane-wave PAW DFT in VASP 6.6.1, in r²SCAN, HSE06 and PBEsol, all on that one structure, with a cutoff of 450 eV, real-space projectors, Gaussian smearing of 0.05 eV, the Γ point, and the Coulomb kernel cut off across the vacuum. The PAW files are Al_GW, O, H, N_GW, C and Si_GW. Each energy is the difference of two self-consistent total energies, with and without the hole (ΔSCF). The hole is spherical and has no spin, and the rest of the core is frozen. The runs have no spin. The electron leaves the slab. Our own classical correction turns the thin slab, with a hole in every cell, into a thick solid with one hole. It treats the hole as a charge in a layered dielectric (after Komsa and Pasquarello, Phys. Rev. Lett. 110, 095505, 2013), whose permittivity is the slab's own answer to a field in r²SCAN. With a hole the bands' fillings are held, with few or no empty bands, so VASP's warnings of too few bands and of their order are expected. The energy is minimised until a step gains under 3 meV, or for at most 16 steps (twice, if those still gain over 30), in PBEsol from the ground state's orbitals, and then in each other functional from the last one's. That aims at the state which grows out of the ground state, though where the hole pulls an empty level down, electrons can drift into it. Charges are Bader's, from critic2, and count the hole's own. They're only a rough guide to a shift, since a hole makes its atom's basin swell, and the border between two atoms of one element moves easily. So a species' gain of Bader electrons overstates what the hole draws from the slab, most of all where its atom is bonded to the surface. A bond here is a distance within about 0.4 Å of the sum of two covalent radii.", "scale": "The calculation gives only differences, so each functional is made to match one measured line of each element, which no shift depends on: Si 2p3/2 at 107.1 eV in SiH4 gas (our estimate from the 107.3 eV that Ozaki et al., 2016 give for Si 2p, which we take for the doublet's centre); O 1s at 539.9 eV in H2O gas (as given by Ozaki et al., 2016); N 1s at 405.52 eV in NH3 gas (as given by Jana and Herbert, 2023); C 1s at 290.84 eV in CH4 gas (as given by Wang and Chong, 2025); Al 2p3/2 at 72.7 eV from the Fermi level in aluminium (as given by Preobrajenski et al., 2021), with HSE06 made to match r²SCAN on AlCl3 gas instead. ", "known_errors": "Our lab check was on OH, water and small molecules on oxides, half of them on TiO₂. r²SCAN missed 14 measured shifts between two lines of one element in one sample by 0.30 eV on average, or 11% of their mean size (HSE06 by 0.31 eV and PBEsol by 0.29 eV), and by 1.1 at most, and had the right sign in 14 of the 14 of 0.2 eV or more. It missed 4 distances between lines of unlike elements by 0.34 eV on average, or 0.16% (HSE06 by 0.26 eV and PBEsol by 0.53 eV), and by 0.5 at most. That met our own marks. It had no case like this one, with such a species on this sort of substrate, so these values' errors may be larger. The scale of Al is set in a metallic crystal, and carries over to other materials less well. On such scales r²SCAN's binding energies of gases were off from measurements by -0.1 to +0.1 eV for Sn, -1.2 to -0.3 eV for Ti, -1.1 to -0.3 eV for Cr, +0.3 to +0.4 eV for Fe and +0.2 to +0.9 eV for Co (at most 0.3%), and no other element was tested. A distance between such a line and another element's has that error too, and shifts between like compounds should be surer. On the molecules by which we chose the PAW files, r²SCAN's shifts differed on average from those of all-electron PySCF, whose whole core relaxes, by 0.18 eV for Si (7%; 6 molecules; 0.11 eV in the final-state part alone), 0.03 eV for O (2%; 8 molecules; 0.05 eV in the final-state part alone), 0.04 eV for N (1%; 8 molecules; 0.02 eV in the final-state part alone), 0.05 eV for C (1%; 10 molecules; 0.03 eV in the final-state part alone) and 0.15 eV for Al (6%; 6 molecules; 0.09 eV in the final-state part alone). In tests on a few insulators and semiconductors, a line moved by 0.03 eV on average and 0.16 at most with the holes twice as far apart, at the same coverage (21 holes, in PBEsol); by 0.03 eV on average and 0.10 at most with a thicker slab (9 holes, in PBEsol); by 0.01 eV on average and 0.08 at most with a finer k-mesh (15 holes, in PBEsol); by 0.03 eV on average and 0.13 at most with a cutoff of 600 eV and exact projectors (9 holes, in r²SCAN). Between our thin slabs of one compound, the distance of the substrate's own lines from each other varies by up to about 0.4 eV (0.7 in SrTiO₃). No shift of a surface species from a free molecule was checked against measurements, and such a one also has the error of the face's vacuum level. The lines are for this coverage, and include the field of the species in the other cells. In three PBEsol tests outside metals, a quarter of the coverage moved a line by 0.14 to 0.37 eV, or 14 to 27% of the species' change to the vacuum level. A line also depends on its structure: bonds 0.02 Å shorter moved one molecule's Hf 4f by 0.22 eV.", "substrate": {"about": "Its own lines are of a hole on one atom near the clean slab's middle, which is only 4 Å under its outermost atoms, moved by their initial-state shifts to the mean of that element's atoms there.", "binding_energy_eV": {"Al 2p3/2": {"r²SCAN": 77.52, "HSE06": 77.42, "PBEsol": 77.28}, "O 1s": {"r²SCAN": 534.24, "HSE06": 534.16, "PBEsol": 534.34}}, "standard_deviation_of_those_atoms'_levels_in_r²SCAN_eV": {"Al": 0.13, "O": 0.04}, "electronic_permittivity_in_the_slab's_middle_in_r²SCAN": 3.1, "change_of_the_vacuum_level_from_the_clean_face's_in_r²SCAN_eV": -0.53}, "lines": [{"line": "Si 2p3/2", "atom": "Si1", "which_is": "Si in APTES (which has no bond to the surface), bonded to 3 O and C", "atoms_like_it_with_itself": 1, "bond_lengths_ang": {"O": [1.64, 1.64, 1.64], "C": [1.85]}, "height_over_the_clean_face's_outermost_heavy_atom_ang": 3.4, "binding_energy_eV": {"r²SCAN": 106.68, "HSE06": 106.72, "PBEsol": 106.54}, "shifts": [{"from": "free APTES's Si bonded to 3 O and C", "eV": {"r²SCAN": -0.16, "HSE06": -0.16, "PBEsol": -0.2}, "initial-state_part_in_r²SCAN_eV": 0.57, "final-state_part_in_r²SCAN_eV": -0.73}], "in_r²SCAN": {"bader_charge_without_and_with_the_hole_e": [3.09, 2.92], "species'_gain_of_bader_electrons_with_the_hole": 0.07, "correction_for_the_hole's_images_already_included_eV": 2.72}}, {"line": "O 1s", "atom": "O2", "which_is": "O in APTES (which has no bond to the surface), bonded to C and Si", "atoms_like_it_with_itself": 3, "bond_lengths_ang": {"C": [1.42], "Si": [1.64]}, "height_over_the_clean_face's_outermost_heavy_atom_ang": 4.9, "binding_energy_eV": {"r²SCAN": 537.2, "HSE06": 537.17, "PBEsol": 537.24}, "shifts": [{"from": "the substrate's own line", "eV": {"r²SCAN": 2.96, "HSE06": 3.01, "PBEsol": 2.9}, "initial-state_part_in_r²SCAN_eV": 2.26, "final-state_part_in_r²SCAN_eV": 0.7}, {"from": "free APTES's O bonded to C and Si", "eV": {"r²SCAN": -0.11, "HSE06": -0.11, "PBEsol": -0.16}, "initial-state_part_in_r²SCAN_eV": 0.55, "final-state_part_in_r²SCAN_eV": -0.66}], "in_r²SCAN": {"bader_charge_without_and_with_the_hole_e": [-1.4, -0.79], "species'_gain_of_bader_electrons_with_the_hole": 0.07, "range_of_the_like_atoms'_initial-state_shifts_from_this_one_eV": [-0.05, 0.07], "correction_for_the_hole's_images_already_included_eV": 2.87}}, {"line": "N 1s", "atom": "N3", "which_is": "N in APTES (which has no bond to the surface), bonded to 2 H and C", "atoms_like_it_with_itself": 1, "bond_lengths_ang": {"H": [1.01, 1.02], "C": [1.46]}, "hydrogen_bonds": ["accepted from O, 1.82 Å from the H"], "height_over_the_clean_face's_outermost_heavy_atom_ang": 2.5, "binding_energy_eV": {"r²SCAN": 403.86, "HSE06": 403.88, "PBEsol": 403.86}, "shifts": [{"from": "free APTES's N bonded to 2 H and C", "eV": {"r²SCAN": -0.7, "HSE06": -0.68, "PBEsol": -0.75}, "initial-state_part_in_r²SCAN_eV": 0.37, "final-state_part_in_r²SCAN_eV": -1.07}], "in_r²SCAN": {"bader_charge_without_and_with_the_hole_e": [-1.21, -1.21], "species'_gain_of_bader_electrons_with_the_hole": 0.11, "correction_for_the_hole's_images_already_included_eV": 2.61}}, {"line": "C 1s", "atom": "C4", "which_is": "C in APTES (which has no bond to the surface), bonded to 2 H, O and C", "atoms_like_it_with_itself": 3, "bond_lengths_ang": {"H": [1.09, 1.1], "O": [1.43], "C": [1.51]}, "height_over_the_clean_face's_outermost_heavy_atom_ang": 3.1, "binding_energy_eV": {"r²SCAN": 291.39, "HSE06": 291.43, "PBEsol": 291.31}, "shifts": [{"from": "free APTES's C bonded to 2 H, O and C", "eV": {"r²SCAN": -0.49, "HSE06": -0.49, "PBEsol": -0.55}, "initial-state_part_in_r²SCAN_eV": 0.35, "final-state_part_in_r²SCAN_eV": -0.84}], "in_r²SCAN": {"bader_charge_without_and_with_the_hole_e": [0.48, -0.57], "species'_gain_of_bader_electrons_with_the_hole": 0.06, "range_of_the_like_atoms'_initial-state_shifts_from_this_one_eV": [-0.11, 0.32], "correction_for_the_hole's_images_already_included_eV": 2.67}}, {"line": "C 1s", "atom": "C5", "which_is": "C in APTES (which has no bond to the surface), bonded to 2 H, C and Si", "atoms_like_it_with_itself": 1, "bond_lengths_ang": {"H": [1.09, 1.1], "C": [1.54], "Si": [1.85]}, "height_over_the_clean_face's_outermost_heavy_atom_ang": 3.1, "binding_energy_eV": {"r²SCAN": 288.99, "HSE06": 289.04, "PBEsol": 289.05}, "shifts": [{"from": "free APTES's C bonded to 2 H, C and Si", "eV": {"r²SCAN": -0.47, "HSE06": -0.47, "PBEsol": -0.51}, "initial-state_part_in_r²SCAN_eV": 0.3, "final-state_part_in_r²SCAN_eV": -0.77}], "in_r²SCAN": {"bader_charge_without_and_with_the_hole_e": [-0.74, -1.41], "species'_gain_of_bader_electrons_with_the_hole": 0.07, "correction_for_the_hole's_images_already_included_eV": 2.68}}, {"line": "C 1s", "atom": "C6", "which_is": "C in APTES (which has no bond to the surface), bonded to 2 H, N and C", "atoms_like_it_with_itself": 1, "bond_lengths_ang": {"H": [1.09, 1.1], "N": [1.46], "C": [1.53]}, "height_over_the_clean_face's_outermost_heavy_atom_ang": 3.9, "binding_energy_eV": {"r²SCAN": 290.68, "HSE06": 290.72, "PBEsol": 290.66}, "shifts": [{"from": "free APTES's C bonded to 2 H, N and C", "eV": {"r²SCAN": -0.26, "HSE06": -0.26, "PBEsol": -0.31}, "initial-state_part_in_r²SCAN_eV": 0.49, "final-state_part_in_r²SCAN_eV": -0.75}], "in_r²SCAN": {"bader_charge_without_and_with_the_hole_e": [0.4, -0.73], "species'_gain_of_bader_electrons_with_the_hole": 0.08, "correction_for_the_hole's_images_already_included_eV": 2.73}}, {"line": "C 1s", "atom": "C7", "which_is": "C in APTES (which has no bond to the surface), bonded to 3 H and C", "atoms_like_it_with_itself": 3, "bond_lengths_ang": {"H": [1.09, 1.09, 1.09], "C": [1.51]}, "height_over_the_clean_face's_outermost_heavy_atom_ang": 3.4, "binding_energy_eV": {"r²SCAN": 290.07, "HSE06": 290.09, "PBEsol": 290.03}, "shifts": [{"from": "free APTES's C bonded to 3 H and C", "eV": {"r²SCAN": -0.26, "HSE06": -0.25, "PBEsol": -0.32}, "initial-state_part_in_r²SCAN_eV": 0.55, "final-state_part_in_r²SCAN_eV": -0.81}], "in_r²SCAN": {"bader_charge_without_and_with_the_hole_e": [-0.01, -1.1], "species'_gain_of_bader_electrons_with_the_hole": 0.06, "range_of_the_like_atoms'_initial-state_shifts_from_this_one_eV": [-0.21, 0.12], "correction_for_the_hole's_images_already_included_eV": 2.69}}, {"line": "C 1s", "atom": "C8", "which_is": "C in APTES (which has no bond to the surface), bonded to 2 H and 2 C", "atoms_like_it_with_itself": 1, "bond_lengths_ang": {"H": [1.1, 1.1], "C": [1.53, 1.54]}, "height_over_the_clean_face's_outermost_heavy_atom_ang": 4.0, "binding_energy_eV": {"r²SCAN": 290.02, "HSE06": 290.05, "PBEsol": 290.03}, "shifts": [{"from": "free APTES's C bonded to 2 H and 2 C", "eV": {"r²SCAN": -0.17, "HSE06": -0.17, "PBEsol": -0.22}, "initial-state_part_in_r²SCAN_eV": 0.55, "final-state_part_in_r²SCAN_eV": -0.72}], "in_r²SCAN": {"bader_charge_without_and_with_the_hole_e": [0.05, -1.05], "species'_gain_of_bader_electrons_with_the_hole": 0.07, "correction_for_the_hole's_images_already_included_eV": 2.75}}], "agreement_of_the_functionals": {"shifts_whose_sign_they_agree_on": 9, "shifts_whose_sign_they_disagree_on": 0, "their_mean_span": "0.06 eV, or 10% of the shifts' mean size"}, "clean_face's_top_atoms'_binding_energies_in_r²SCAN_eV": ["O bonded to H and 2 Al, 0.0 Å deep: 535.89", "O bonded to 4 Al, 2.2 Å deep: 534.48"], "structure": {"about": "In Å, with z along the outward normal. The atoms with lines are numbered, and the rest of the species and the slab's nearest atoms follow.", "cell_ang": [[12.576, 0.0, 0.0], [-6.288, 10.891, 0.0], [0.0, 0.0, 25.0]], "atoms": ["Si1 0.00 0.00 0.00", "O2 -0.51 0.15 1.56", "N3 3.49 -1.73 -0.87", "C4 -1.14 -2.44 -0.30", "C5 1.71 0.65 -0.28", "C6 3.13 -1.36 0.49", "C7 -0.65 -3.84 -0.03", "C8 2.85 0.13 0.61", "O -1.12 0.85 -0.85", "C -2.14 1.73 -0.33", "C -1.59 3.12 -0.09", "O -0.01 -1.58 -0.44", "C -0.08 -0.67 2.64", "C 0.24 0.20 3.84", "H 4.41 -1.41 -1.15", "H 3.49 -2.74 -1.01", "H 2.22 -1.93 0.75", "H 3.90 -1.63 1.23", "H 2.64 0.36 1.66", "H 3.77 0.67 0.36", "H 1.93 0.47 -1.34", "H 1.64 1.74 -0.18", "H -2.92 1.75 -1.09", "H -2.54 1.30 0.59", "H -1.18 3.54 -1.01", "H -0.81 3.10 0.67", "H -2.39 3.77 0.26", "H -1.72 -2.41 -1.23", "H -1.79 -2.09 0.51", "H -0.16 -3.89 0.95", "H 0.09 -4.15 -0.78", "H -1.48 -4.55 -0.03", "H -0.88 -1.37 2.88", "H 0.80 -1.26 2.35", "H 1.06 0.89 3.61", "H 0.54 -0.42 4.69", "H -0.63 0.78 4.12", "H 2.73 -1.53 -2.51", "H -1.71 0.13 -2.54", "H -0.86 -4.51 -2.54", "H -0.69 1.98 -2.57", "H 1.37 0.95 -3.40", "H -2.21 -2.16 -3.40", "H 3.83 0.47 -2.56", "H 0.25 -2.48 -2.54", "O 5.13 -1.23 -3.37", "H -3.10 2.49 -3.38", "O 0.62 0.33 -3.41", "O -3.86 1.89 -3.38", "O -2.96 -2.78 -3.38", "H 3.60 -6.00 -2.54", "O 3.49 0.78 -3.40", "H 4.93 -4.25 -2.61", "O -1.01 2.33 -3.41", "O -0.11 -2.32 -3.42", "O 2.56 -1.67 -3.47", "O 4.43 -3.89 -3.35", "H 1.84 3.21 -2.53", "H 5.88 -0.61 -3.38", "H 2.25 -3.69 -3.36", "O -1.92 -0.12 -3.44"]}, "run_times": ["the ground state of a slab in VASP, in PBEsol and then r²SCAN and then HSE06, with its answer to a field (191 atoms): 2,235 s on 16 vCPUs (AMD EPYC).", "a core hole of a slab in VASP, in PBEsol and then r²SCAN and then HSE06, 8 runs (191 atoms): 958 to 2,498 s each on 16 vCPUs (AMD EPYC, Intel Xeon)."]}